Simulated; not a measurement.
{"formula": "In2S", "space_group": "P31m", "property": "Seebeck coefficient against doping and temperature", "of": {"carriers": "electrons"}, "method": {"name": "Boltzmann equation at a constant relaxation time, on HSE06's bands with spin–orbit coupling, as our own script fitted them to its levels and r²SCAN's", "program": "The DFT code and BoltzTraP2 26.3.1", "known_error": "In our tests on five undoped semimetals at 300 K, it had the wrong sign in two, and missed the measured coefficients by 8 to 79 μV/K, while it gave another, Fe₂VAl, a false gap of about 1 eV. In later tests with the DFT code on ScAs and WSi₂, whose bands overlap by over 1 eV, it had the right signs, and missed their small coefficients by up to 7 μV/K. Our only test on a doped crystal whose bands overlap by over 0.1 eV in r²SCAN was Cu₃SbSe₄, which is really a semiconductor, and there it missed measured coefficients by up to 370 μV/K."}, "notes": ["BoltzTraP2 interpolated the bands from 742 k-points that symmetry leaves distinct, and misses further points near the edges by about 11 meV.", "Each mass is that of one parabolic band with as many electrons and the same conductivity or Seebeck coefficient. Those are of the electrons alone, and count the undoped crystal's own among them.", "The values without an axis are for grains of all orientations side by side.", "While one sign of carrier conducts, the coefficient depends on how the relaxation time changes with energy, and not on its length. The second set of values has scattering in proportion to the density of states, which in doped crystals missed measurements by more, nearly always falling short, and sometimes had the wrong sign. Among undoped semimetals it had the measured sign in CoSi, NbP, NbAs, TaAs and ScAs, but on r²SCAN's bands not in Fe₂VAl.", "Doping only moves the Fermi level in the static crystal's bands, which is crude at 10²¹ per cm³. Phonon drag and polarons are left out, and whether the crystal can be so doped or so heated isn't calculated."], "caution": "Some of these results are doubtful; see the notes after them.", "values": {"net_doping_per_cm3": [1e+18, 1e+19, 1e+20, 1e+21], "seebeck_coefficient_microvolt_per_K": {"300 K": [62, 62, 48, -38], "600 K": [67, 66, 46, -71], "900 K": [56, 54, 36, -87]}, "seebeck_coefficient_with_scattering_by_density_of_states_microvolt_per_K": {"300 K": [22, 21, 7, -6], "600 K": [26, 25, 14, -11], "900 K": [28, 28, 20, -15]}, "seebeck_coefficient_by_axis_microvolt_per_K": {"a": {"300 K": [72, 73, 66, -38], "600 K": [85, 84, 70, -70], "900 K": [77, 76, 62, -81]}, "c": {"300 K": [26, 24, -4, -38], "600 K": [13, 10, -20, -71], "900 K": [-4, -6, -30, -96]}}, "conductivity_over_relaxation_time_1e18_per_ohm_m_s": {"300 K": [30, 29, 23, 68], "600 K": [35, 35, 31, 65], "900 K": [44, 44, 42, 65]}, "conductivity_over_relaxation_time_by_axis_1e18_per_ohm_m_s": {"a": {"300 K": [35, 34, 26, 59], "600 K": [40, 39, 34, 57], "900 K": [49, 48, 45, 58]}, "c": {"300 K": [19, 19, 18, 87], "600 K": [25, 25, 25, 82], "900 K": [35, 35, 36, 80]}}, "undoped_seebeck_coefficient_microvolt_per_K": {"300 K": 63, "600 K": 68, "900 K": 56}, "undoped_seebeck_coefficient_with_scattering_by_density_of_states_microvolt_per_K": {"300 K": 22, "600 K": 27, "900 K": 28}, "undoped_seebeck_coefficient_by_axis_microvolt_per_K": {"a": {"300 K": 72, "600 K": 85, "900 K": 77}, "c": {"300 K": 26, "600 K": 13, "900 K": -3}}, "undoped_conductivity_over_relaxation_time_1e18_per_ohm_m_s": {"300 K": 30, "600 K": 35, "900 K": 44}, "undoped_conductivity_over_relaxation_time_by_axis_1e18_per_ohm_m_s": {"a": {"300 K": 35, "600 K": 40, "900 K": 49}, "c": {"300 K": 19, "600 K": 25, "900 K": 35}}, "undoped_carriers_of_each_sign_per_cm3": {"300 K": 1.2e+20, "600 K": 1.7e+20, "900 K": 2.4e+20}, "fermi_level_above_the_conduction_band_bottom_eV": {"300 K": [0.26, 0.27, 0.29, 0.55], "600 K": [0.28, 0.28, 0.3, 0.53], "900 K": [0.28, 0.29, 0.31, 0.51]}, "conductivity_mass_in_electron_masses": {"300 K": [0.39, 0.39, 0.4, 0.41], "600 K": [0.4, 0.4, 0.41, 0.44], "900 K": [0.41, 0.41, 0.42, 0.46]}, "seebeck_mass_in_electron_masses": {"300 K": [0.54, 0.54, 0.62, 1.3], "600 K": [0.7, 0.71, 0.78, 1.3], "900 K": [0.89, 0.9, 0.94, 1.3]}, "highest_power_factor_over_relaxation_time_1e10_W_per_m_K2_s": {"300 K": 11, "600 K": 32, "900 K": 49}, "doping_at_that_power_factor_per_cm3": {"300 K": 8e+20, "600 K": 1e+21, "900 K": 1e+21}, "seebeck_coefficient_at_that_power_factor_microvolt_per_K": {"300 K": -46, "600 K": -71, "900 K": -87}, "overlap_of_these_bands_eV": 0.35}, "structure": {"cell": {"a": 6.62, "c": 5.867}, "sites": [["In", "3c", 0.2916, 0, 0], ["In", "3c", 0.6303, 0, 0.4122], ["S", "1a", 0, 0, 0.5993], ["S", "2b", "1/3", "2/3", 0.7488]], "relaxed_in": "r²SCAN+rVV10", "starting_structure": "a guess, made by putting other elements into another crystal's structure, and relaxing or resizing it with learned potentials"}, "ground_state": {"method": "r²SCAN+rVV10", "program": "dft", "energy_above_hull_meV_per_atom": 79, "magnetic_order": "none"}, "notes_on_the_results": {"notes": ["The bands are r²SCAN's, corrected by a fit to HSE06's own levels at 61 k-points. Near the edges the fit misses a point that is left out of it by about 6 meV, on average.", "The bands have an overlap of 0.35 eV, against an overlap of 0.33 eV in r²SCAN with spin–orbit coupling. A narrow gap or an overlap can change much with the method, and these results with it. HSE06 was made self-consistent on a thin k-mesh, which can widen a narrow gap by about 0.05 eV.", "Within 0.3 eV of their bottom, the conduction bands have minima at Γ (one valley).", "If the real crystal has a gap, even HSE06 may leave it too narrow or closed, since the structure was relaxed without one, which can move the bonds that set it.", "The undoped crystal's own electrons and holes change the coefficient by 10 μV/K or more up to 10²⁰ per cm³ at 300 K, up to 10²⁰ at 600 K and up to 10²¹ at 900 K, and the second set's often at heavier doping and lower temperature too. Those values, of which some even have their sign reversed, hang on the overlap, and on giving electrons and holes the same relaxation time.", "The undoped values hang on the overlap, and the coefficient above all on the assumption that electrons and holes have the same relaxation time.", "The highest power factor is sought among the dopings of 10¹⁷ to 10²¹ per cm³ that give the coefficient the carriers' own sign, and leave the Fermi level within 0.5 eV of the overlap. At 600 and 900 K it is still rising at one of those limits. At 300, 600 and 900 K its coefficient is under 100 μV/K in size, so the carriers' own conduction of heat would leave a poor thermoelectric.", "The remaining notes are on the crystal's structure and ground state.", "The crystal's relaxation began in space group P3 with 9 atoms in the primitive cell, and ended within 0.03 Å of the higher symmetry of space group P31m."]}, "run_times": {"this_property": ["r²SCAN single point (9 atoms, 4×4×4 k-mesh): 6 s on 4 vCPUs (AMD EPYC).", "r²SCAN single point (9 atoms, 486 k-points): 9 s on 16 vCPUs (AMD EPYC).", "r²SCAN single point with band energies, 3 runs (9 atoms, 243 k-points): from 9 s (bands at 79 k-points) to 30 s (bands at 710 k-points) on 16 vCPUs (AMD EPYC), summing to 57 s.", "r²SCAN single point with band energies (9 atoms, 243 k-points, bands at 38 k-points): 13 s on 4 vCPUs (AMD EPYC).", "r²SCAN+SOC single point with band energies, 10 runs (9 atoms, 300 k-points): from 21 s (bands at 6 k-points) to 53 s (bands at 130 k-points) on 16 vCPUs (AMD EPYC), summing to 6.2 min.", "Gaussian-process model of a hybrid's correction to the bands, 4 runs: 4 to 5 s each on 4 vCPUs, summing to 17 s.", "HSE06+SOC single point with band energies, 3 runs (9 atoms, 18 k-points, light settings): from 3.5 min to 4.7 min (both of those: bands at 17 k-points) on 16 vCPUs (AMD EPYC), summing to 13 min.", "BoltzTraP2, band interpolation and Boltzmann transport (9 atoms, 16 bands, 742 irreducible k-points): 33 s on 4 vCPUs (AMD EPYC).", "BoltzTraP2, band interpolation and search for valleys (9 atoms, 16 bands, 742 irreducible k-points): 26 s on 4 vCPUs (AMD EPYC).", "Together these used 5.4 vCPU-hours."]}}